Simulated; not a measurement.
{"formula": "Ba2YCrO6", "space_group": "Fm-3m", "property": "orbital make-up of the electronic states", "method": {"name": "r²SCAN+U (U = 1 eV on Cr), with Löwdin's projections of the states", "program": "our DFT code", "known_error": "In our tests on eleven compounds of Cr to Ni, VASP's U, which acts on other orbitals than our DFT code's, gave the d states 1 to 9 points more of the valence edge, in one made the lowest empty state another band's, and moved the d states' centre up by up to 0.4 eV and the anion's p down by up to 0.6 in the five where those were compared, while another choice of orbitals often changes a share by 10 to 60% of itself."}, "notes": ["Our DFT code projects the states on free atoms' orbitals, made orthogonal by Löwdin's method, and our own script averages over energy, so counts and shares are approximate.", "A shell's centre is the mean energy of the middle 80% of its filled states, over all its element's atoms, and its marks are the means around their 10% and 90% points. Its count includes its share of the bonds, so a formally empty shell has one too.", "What a shell has below the lowest energy that is counted, as in the 2s bands of N, O and F, is left out, so its count can be short.", "Energies are from the valence-band top, and states are counted down to −12 eV, or −17 for Ba 5p. A shell may have gaps between its marks, so its centre is a mean and needn't be a level. Weight in a distant band can pull a mark far out, and the centre too.", "The U lowers the filled states of the shell that it acts on and raises the empty ones, so these figures depend on its size.", "The shares of the highest filled and the lowest empty state are means over any states that are degenerate with them. Those within 0.3 eV can differ, since a flatter band nearby can outweigh that state.", "The rest of the states lies in shells that aren't named, such as most elements' outer s, or in no orbital, as between the atoms. Most metals' empty p shells aren't projected on, so their neighbours' counts and shares take in part of that weight.", "The empty d shell of Ba is projected on for the shares, and not for the counts.", "The d shells of Ba and Y are wide enough to take in part of the neighbours' states, so their weight in the filled states can be too high.", "These states are calculated without spin–orbit coupling, which would split Ba 5p.", "The remaining notes are on the crystal's structure and ground state.", "r²SCAN+U can choose the wrong magnetic order, or give one to a crystal that really has none."], "caution": "The crystal's structure or ground state is in some doubt; see the notes after the results.", "values": {"filled_shells": {"Ba 5p": {"electrons_per_atom": 5.9, "centre_eV": -10.94, "lower_mark_eV": -11.2, "upper_mark_eV": -9.9}, "Y 4d": {"electrons_per_atom": 1.4, "centre_eV": -2.86, "lower_mark_eV": -6.9, "upper_mark_eV": -1.2}, "Cr 3d": {"electrons_per_atom": 3.9, "centre_eV": -3.73, "lower_mark_eV": -4.6, "upper_mark_eV": -0.9}, "O 2p": {"electrons_per_atom": 5.0, "centre_eV": -2.23, "lower_mark_eV": -4.2, "upper_mark_eV": -0.7}}, "shares_within_0.3_eV_of_the_valence_band_top_percent": {"O 2p": 47, "Cr 3d": 43, "Ba 5d": 4, "Y 4d": 2, "the rest": 4}, "shares_within_0.3_eV_of_the_conduction_band_bottom_percent": {"Cr 3d": 58, "O 2p": 32, "Ba 5d": 3, "Y 4d": 2, "the rest": 4}, "shares_of_the_highest_filled_state_percent": {"O 2p": 50, "Cr 3d": 41, "Ba 5d": 4, "the rest": 5}, "shares_of_the_lowest_empty_state_percent": {"Cr 3d": 57, "O 2p": 27, "Y 4d": 11, "the rest": 4}, "other_spins_edge_below_the_valence_band_top_eV": 0.35, "other_spins_edge_above_the_conduction_band_bottom_eV": 0.92, "top_and_bottom_have_opposite_spins": false}, "structure": {"cell": {"a": 8.223}, "sites": [["Ba", "8c", 0.25, 0.25, 0.25], ["Y", "4a", 0, 0, 0], ["Cr", "4b", 0.5, 0.5, 0.5], ["O", "24e", 0.2713, 0, 0]], "relaxed_in": "r²SCAN+U (U = 1 eV on Cr)", "starting_structure": "a calculated one from the Alexandria database"}, "ground_state": {"method": "r²SCAN+U", "program": "our DFT code", "energy_above_hull_meV_per_atom": 96, "magnetic_order": "ferromagnetic"}, "notes_on_the_results": {"notes": ["The highest energy at which Ba 5p holds most of the states is −10.66 eV, and the next band begins 5.85 eV above that.", "The remaining notes are on the crystal's structure and ground state.", "The electrons with a U may settle in several states, and this is the lowest that a search found in this cell.", "In our tests on oxides of tetravalent or pentavalent Cr, so narrow a gap in r²SCAN with a U was typically a quarter of HSE06's. So it may be several times too narrow, though the only one that we could set against measurement was too wide."]}, "run_times": {"this_property": ["Our DFT code, r²SCAN+U single point with density of states, 2 runs (10 atoms, 6×6×6 k-mesh, 12×12×12 k-mesh for the density of states, spin-polarised): 24 to 29 s each on 16 vCPUs (AMD EPYC).", "Of these, the runs added for the analysis of the shells (methods run: r²SCAN+U) used 6.4 vCPU-minutes.", "Of these, the runs added for the analysis of the band edges (methods run: r²SCAN+U) used 7.7 vCPU-minutes.", "A calculation may also rest on runs that weren't added for it."]}}